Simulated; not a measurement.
{"film": "amorphous In–Zn oxide (In:Zn = 1:2)", "defect": "one added H", "method": "Plane-wave PAW DFT in VASP 6.6.1, with the potentials In_d, Ga_d_GW, Zn, O and H, at 450 eV, in a periodic amorphous cell of about 72 metal atoms, made self-consistent at the one k-point (¼, ¼, ¼). Each run begins with a rough one in PBEsol, which in a charged cell gives a BRMIX warning, as it starts from neutral atoms. Every run is a single point at a structure that r²SCAN relaxed in our DFT code, in a cell that a learned potential had quenched. A defect's structure is a minimum from a search about one site. It needn't be the lowest there, nor its charge the stable one. The cell has one defect for about 100 O, and a uniform background cancels any charge. Its O are matched to the perfect film's by the least movement, which also names any vacant site, and a distance from the defect is from the nearest of that site and its H. r²SCAN and LAK are meta-GGAs, and HSE06 is a screened hybrid. A quadrupole coupling, as NMR sees it, is C_Q = eQV_zz/h, where V_zz is the largest principal value in size of the electric field gradient at the nucleus, with the atoms at rest and no spin. η is that tensor's asymmetry, from 0 to 1, and near 1 the sign of C_Q means little. Q is 2.85783 for ²H, −25.58 for ¹⁷O, 772 for ¹¹⁵In, 107 for ⁷¹Ga and 122 for ⁶⁷Zn, in mb (Pyykkö, Mol. Phys. 116, 1328, 2018), the last good to 8%. The cores are frozen, so their polarisation is left out. The atoms described are any H, any hydroxyl's O, the nearest metal to any H on metal and, where electrons are trapped, the nearby metal or pair of metals whose spheres gain most s electrons in r²SCAN. Beside an H, those must also match the metals that hold the electrons in our DFT code. If that leaves no O or no metal, the most changed one is added, which is that within 4 Å whose 1s level the defect moves most, up or down. In, Ga and Zn count as bonded to O within 2.65, 2.35 and 2.5 Å, and to H within 2.45, 2.2 and 2.25, and H to O within 1.3.", "film's_making": "The film is modelled by 7 cubic, periodic and stoichiometric cells of 156 atoms, with no surface and no hydrogen of their own. A learned potential cooled each from a melt, at 10 K/ps from 1,900 to 700 K, at no pressure. 1 more of this film's cells was dropped for beginning to crystallise. r²SCAN relaxed the cells to zero pressure, though a cube keeps a shear stress of about 1 GPa, and aged them: it put a vacancy (neutral, and +2) or a proton at each O, or a hydride beside each metal atom, relaxed, undid that and relaxed again, and kept any form that was over 0.04 eV lower with no O–O or metal–metal bond. A wider search can still find lower ones. A sputtered or ALD film isn't made so, and its structure may differ.", "known_errors": "Against PySCF's r²SCAN with all electrons in 11 small molecules, the gradients at In, Ga and Zn were on average 10 to 12% too small with the usual potentials, and 2 to 4% with semicore ones, which free the next s and p shells. With either they were about 4% too small at O, and 3% too large at H. In four cells of amorphous InGaZnO₄, semicore potentials raised In's by 10%, Ga's by 9% and Zn's by 4%. No value here is corrected for that. In five defects' cells with the usual potentials, a cutoff of 600 eV or four k-points moved an element's in r²SCAN by under 1% on average. No larger cell was tried, and no second code has repeated a film.", "lab_check": "Against seven measured couplings of Zn, Ga and O in crystalline oxides and hydroxides, r²SCAN's median miss was 20%, which misses our bar of 15%, LAK's 20% and HSE06's 18%. r²SCAN's were 20 to 26% too small at three Ga, 43% at the one Zn, and up to 17% too large at three O. With semicore potentials, which we tried afterwards, its median miss was 18%. We found none at In or H, or in a film.", "series": "Quadrupole couplings: added H atoms in amorphous In–Zn oxide (In:Zn = 1:2)", "cell": {"name": "cell 7, site 103", "atoms_with_no_defect": "In24 Zn48 O84", "side_Å": 12.44, "film's_density_g/cm³": 6.17}, "charge": "+1", "hydrogen_is": "a hydroxyl", "atoms_within_4_Å_of_the_defect_or_described_below,_by_their_numbers_in_this_cell,_xyz_in_Å": "H 156: 0.00 0.00 0.00; O 88: -0.29 -0.17 0.96; O 87: 0.31 0.07 -1.58; Zn 51: -1.18 -1.81 0.70; O 119: 2.44 -0.78 0.40; O 125: -0.39 2.66 0.35; In 8: 1.28 -0.64 2.33; Zn 26: 1.38 2.32 0.74; O 148: -2.08 -1.58 -1.16; In 13: 2.43 0.15 -1.52; Zn 70: -0.20 1.75 -2.40; In 10: -0.07 -2.14 -2.10; O 137: 0.09 -3.08 -0.15; In 14: -2.83 0.44 -1.50; In 4: -1.71 2.09 1.83; Zn 39: 1.96 -2.71 0.20; O 142: -3.14 1.12 0.49; O 79: -0.39 1.23 3.20; O 130: 2.90 2.02 -0.35; O 93: -2.03 2.41 -1.98; O 103: 2.27 -2.01 -2.17", "about_this_form": ["The film doesn't go back once this defect is undone, so its changes include a lasting rearrangement."], "nuclei": [{"nucleus": "²H of atom 156", "is": "a hydroxyl's H", "neighbours_(and_how_many_O_each_metal_has)": "nearest O at 1.016 and 1.61 Å; its O has Zn at 1.88 Å (4 O), In at 2.13 Å (5 O)", "C_Q_MHz": {"r²SCAN": 0.158, "LAK": 0.154, "HSE06": 0.158}, "η": {"r²SCAN": 0.08, "LAK": 0.08, "HSE06": 0.08}}, {"nucleus": "¹⁷O of atom 88", "is": "a hydroxyl's O", "neighbours_(and_how_many_O_each_metal_has)": "Zn at 1.88 Å (4 O), In at 2.13 Å (5 O); H at 1.016 Å", "from_the_defect_Å": 1.02, "in_the_perfect_film": "Zn at 1.92 Å (4 O), Zn at 1.96 Å (4 O), In at 2.05 Å (5 O), In at 2.40 Å (6 O)", "moved_from_there_Å": 1.02, "in_the_perfect_film_in_r²SCAN": {"C_Q_MHz": 2.83, "η": 0.93}, "C_Q_MHz": {"r²SCAN": -4.14, "LAK": -4.38, "HSE06": -4.19}, "η": {"r²SCAN": 0.91, "LAK": 0.82, "HSE06": 0.93}}, {"nucleus": "⁶⁷Zn of atom 26", "is": "the most changed metal within 4 Å", "neighbours": "O at 1.85, 1.89 and 1.98 Å; nearest metal Zn at 2.91 Å", "from_the_defect_Å": 2.8, "in_the_perfect_film": "O at 1.94, 1.96, 1.98 and 2.01 Å; nearest metal Zn at 2.96 Å", "moved_from_there_Å": 0.41, "in_the_perfect_film_in_r²SCAN": {"C_Q_MHz": -15.5, "η": 0.49}, "C_Q_MHz": {"r²SCAN": 51.7, "LAK": 52.6, "HSE06": 52.2}, "η": {"r²SCAN": 0.47, "LAK": 0.46, "HSE06": 0.5}}], "other_atoms_within_4_Å": {"columns": "the atom (and its neighbours), its distance from the defect in Å, C_Q in MHz in the perfect film in r²SCAN, the same here in r²SCAN, LAK and HSE06, and η here in r²SCAN", "rows": ["O 87 (In2Zn, was In2Zn2) 1.61 2.86 3.44 3.21 3.64 0.41", "Zn 51 (4 O) 2.27 -14.0 -23.9 -24.0 -25.1 0.63", "O 119 (In2Zn2) 2.59 1.46 -1.40 -1.34 -1.55 0.50", "O 125 (In2Zn, was In2Zn2) 2.71 2.75 5.05 4.77 5.28 0.17", "In 8 (5 O) 2.73 108 152 151 160 0.89", "O 148 (In3Zn, was In4) 2.86 -1.91 2.78 2.64 2.97 0.46", "In 13 (6 O) 2.87 -174 164 163 173 0.14", "Zn 70 (4 O, was 5 O) 2.98 10.5 12.9 13.1 13.1 0.42", "In 10 (6 O) 2.99 -277 -288 -286 -306 0.48", "O 137 (InZn3) 3.09 -1.97 -2.33 -2.26 -2.42 0.30", "In 14 (5 O) 3.23 198 227 226 239 0.70", "In 4 (5 O, was 6 O) 3.26 -211 178 177 188 0.75", "Zn 39 (5 O) 3.35 15.9 -13.3 -13.6 -13.9 0.61", "O 142 (In2Zn2) 3.37 -3.04 1.69 1.51 1.83 0.35", "O 79 (InZn2, was InZn3) 3.45 -2.71 4.88 4.65 5.06 0.69", "O 130 (In3Zn) 3.55 2.83 2.78 2.57 2.92 0.33", "O 93 (In2Zn2, was InZn3) 3.72 4.78 3.99 3.79 4.18 0.73", "O 103 (In3Zn2) 3.73 2.19 2.32 2.19 2.38 0.45"]}, "run_times": ["r²SCAN ground state, with core levels and field gradients, in VASP, 2 runs (156 to 157 atoms): 526 to 590 s each on 16 vCPUs (AMD EPYC, Intel Xeon).", "LAK ground state, with core levels and field gradients, in VASP (157 atoms): 574 s on 16 vCPUs (AMD EPYC).", "HSE06 ground state, with core levels and field gradients, in VASP (157 atoms): 2,313 s on 16 vCPUs (AMD EPYC)."]}